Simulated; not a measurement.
{"formula": "CsCr3S5", "space_group": "C2/m", "property": "magnetic ground state among collinear orders", "method": {"name": "r²SCAN", "program": "dft", "known_error": "On insulators without a U in our tests, it told rightly whether a magnet has a net moment or is an antiferromagnet in 124 of 135, missed measured ordered moments by 0.4 μB on average, and gave an order to 9 of 22 that really have none. Its competing phases and elements may have used any of our builds. Put on one zero, their energies agreed within 0.13 meV per atom in nine of ten, but about one magnetic run in fifty ended in another state."}, "notes": ["The moments are spins alone, and a site's is that within a sphere whose radius is about 0.4 of its atom's shortest bond.", "A label such as Cr1 counts that element's sites, in the structure's order."], "caution": "Some of these results are doubtful; see the notes after them.", "values": {"magnetic_order": "ferrimagnetic", "kind_of_order_is_decided_in_this_method": true, "net_moment_μB_per_formula_unit": 3.0, "magnetisation_T": 0.19, "site_moments_μB": {"Cr1": 2.78, "Cr2": 2.77, "Cr3": -2.71, "Cr4": 2.73, "S1": -0.03, "S2": -0.09, "S3": 0.1, "S4": -0.05, "S5": -0.04}, "list_of_orders": [{"order": "the ground state's order (spins opposed in all of the Cr3–Cr4 pairs at 3.01 Å, none of the Cr2–Cr4 pairs at 3.49 Å, none of the Cr1–Cr4 pairs at 3.60 Å, all of the Cr2–Cr3 pairs at 4.47 Å, all of the Cr1–Cr3 pairs at 4.53 Å and all of the Cr3–Cr4 pairs at 4.66 Å)", "energy_meV_per_magnetic_atom": -7.5}, {"order": "spins opposed in all of the Cr3–Cr4 pairs at 3.01 Å, all of the Cr2–Cr4 pairs at 3.49 Å, none of the Cr1–Cr4 pairs at 3.60 Å, none of the Cr2–Cr3 pairs at 4.47 Å, all of the Cr1–Cr3 pairs at 4.53 Å and all of the Cr3–Cr4 pairs at 4.66 Å", "energy_meV_per_magnetic_atom": -3.6}, {"order": "parallel spins", "energy_meV_per_magnetic_atom": 0}]}, "structure": {"cell": {"a": 19.909, "b": 3.558, "c": 12.259, "beta": 122.92}, "sites": [["Cs", "4i", 0.2465, 0, 0.3405], ["Cr", "2a", 0, 0, 0], ["Cr", "2c", 0, 0, 0.5], ["Cr", "4i", 0.336, 0, 0.1098], ["Cr", "4i", 0.4902, 0, 0.7369], ["S", "4i", 0.0783, 0, 0.8988], ["S", "4i", 0.0841, 0, 0.4098], ["S", "4i", 0.2409, 0, 0.8841], ["S", "4i", 0.4241, 0, 0.8496], ["S", "4i", 0.4256, 0, 0.349]], "relaxed_in": "r²SCAN", "starting_structure": "a calculated one from the Open Quantum Materials Database"}, "ground_state": {"method": "r²SCAN", "program": "dft", "energy_above_hull_meV_per_atom": 0}, "notes_on_the_results": {"notes": ["By their coarse meshes of k-points, the list's energies can be several meV off.", "Spins are opposed in all of the Cr3–Cr4 pairs at 2.90 Å and in none of the Cr3–Cr3 pairs at 3.48 Å.", "This is the lowest state found from 37 collinear starts. The list's distances and energies, per Cr, are from rougher runs with fewer k-points, on the structure relaxed from parallel spins. With the two compared states relaxed and with the full k-points, this state lies 13.7 meV per Cr below parallel spins. The list leaves out further states, from +0.1 up.", "Without a U, the gap in r²SCAN of a compound with moments on an open d shell can be several times too narrow."]}}